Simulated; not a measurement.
{"formula": "AuSb2Se", "space_group": "Pmmm", "property": "orbital make-up of the electronic states", "method": {"name": "r²SCAN, with Löwdin's projections of the states", "program": "our DFT code", "known_error": "In our tests on 61 crystals, our DFT code and VASP agreed within 0.05 eV on a centre and 1 point on a share nine times in ten, but another choice of orbitals often changes a share by 10 to 60% of itself, and typically moves a centre by 0.1 eV, or by 0.3 for an early metal's d and 0.7 for a metal's p."}, "notes": ["Our DFT code projects the states on free atoms' orbitals, made orthogonal by Löwdin's method, and our own script averages over energy, so counts and shares are approximate.", "A shell's centre is the mean energy of the middle 80% of its filled states, over all its element's atoms, and its marks are the means around their 10% and 90% points. Its count includes its share of the bonds, so a formally empty shell has one too.", "Energies are from the Fermi level, and states are counted down to −12 eV, or −17 for Sb 5s, Sb 5p and Se 4p. A shell may have gaps between its marks, so its centre is a mean and needn't be a level. Weight in a distant band can pull a mark far out, and the centre too.", "Densities of states are of both spins, and are converged to about 5%, except beside narrow peaks and in dips. Those at the Fermi level are averaged over about 0.1 eV, so beside a steep edge they take in its tail.", "The rest of the states lies in shells that aren't named, such as most elements' outer s, or in no orbital, as between the atoms. Most metals' empty p shells aren't projected on, so their neighbours' counts and shares take in part of that weight.", "These states are calculated without spin–orbit coupling, which would split Au 5d, Sb 5p and Se 4p."], "values": {"filled_shells": {"Au 5d": {"electrons_per_atom": 9.6, "centre_eV": -4.81, "lower_mark_eV": -5.9, "upper_mark_eV": -3.5}, "Sb 5s": {"electrons_per_atom": 1.9, "centre_eV": -9.21, "lower_mark_eV": -11.5, "upper_mark_eV": -2.9}, "Sb 5p": {"electrons_per_atom": 3.1, "centre_eV": -3.66, "lower_mark_eV": -7.9, "upper_mark_eV": -0.6}, "Se 4p": {"electrons_per_atom": 4.3, "centre_eV": -4.11, "lower_mark_eV": -8.2, "upper_mark_eV": -1.8}}, "states_at_the_fermi_level_per_eV_per_atom": 0.39, "mean_states_per_eV_per_atom_in_ranges_from_the_fermi_level": {"−1.5 to 0 eV": 0.39, "−0.3 to 0 eV": 0.39, "0 to 0.3 eV": 0.4, "0 to 1.5 eV": 0.45}, "shares_at_the_fermi_level_percent": {"Sb 5p": 68, "Se 4p": 10, "Au 5d": 7, "Sb 5s": 4, "the rest": 12}, "states_at_the_fermi_level_per_eV_per_atom_of_its_element": {"Au 5d": 0.11, "Sb 5s": 0.028, "Sb 5p": 0.53, "Se 4p": 0.16}}, "structure": {"cell": {"a": 3.67, "b": 4.546, "c": 5.714}, "sites": [["Au", "1a", 0, 0, 0], ["Sb", "1c", 0, 0, 0.5], ["Sb", "1f", 0.5, 0.5, 0], ["Se", "1h", 0.5, 0.5, 0.5]], "relaxed_in": "r²SCAN", "starting_structure": "a calculated one from the Alexandria database"}, "ground_state": {"method": "r²SCAN", "program": "our DFT code", "energy_above_hull_meV_per_atom": 107, "magnetic_order": "none"}, "notes_on_the_results": {"notes": ["Within 1.5 eV of the Fermi level the density of states, per eV and atom and averaged over about 0.1 eV, is highest (0.50) at +0.90 eV. Within 1.5 eV of the Fermi level it is lowest (0.36) at the lower end of that range."]}, "run_times": {"this_property": ["Our DFT code, r²SCAN single point with density of states (4 atoms, 480 k-points, 3,240-point k-mesh for the density of states): 39 s on 4 vCPUs (Intel Xeon)."]}}